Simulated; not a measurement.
{"material": "amorphous Ta₄₄Ti₃₀Si₂₁La₅ oxide", "nominal_atomic_percent": {"La": 1.56, "O": 68.7, "Si": 6.57, "Ta": 13.77, "Ti": 9.39}, "how_its_cells_were_made": "The learned potential PET-MAD-S 1.6 cooled 6 melts of about 100 atoms (starting temperature 4100 to 4400 K) at 91 to 97 K/ps, with its pressure corrected to DFT's, to 45% of their starting temperature, and then to 300 K in a few ps. VASP, in r²SCAN+rVV10 without spin, then relaxed each glass's atoms and volume at 0 K. Springs kept the hot anions from pairing. So fast a quench leaves more disorder than a real glass has, and the composition may really crystallise or unmix.", "cells": 6, "density": {"method": "The volume that VASP's r²SCAN+rVV10 gave after the learned potential's quench.", "known_error": "It was 4% from the measured density (root mean square) in 45 oxide glasses and dense films.", "g_per_cm3": 5.58}, "thermal_conductivity": {"method": "Calculated by the harmonic theory of Allen and Feldman, in r²SCAN+rVV10 without spin, by our plane-wave PAW DFT code. That relaxed each cell's atoms again at its volume, to 0.003 eV/Å, and found its force constants by perturbation theory, at 500 eV and Γ. They were interpolated to 4×4×4 wavevectors, with the long-ranged forces of the Born charges. A mode's diffusivity sums its couplings to the others by the heat flux, and we gave that sum's delta function a Gaussian's standard deviation of 1.2 to 1.3 meV, which is four spacings of the lower half of the modes. The modes have Bose–Einstein statistics, and the structure is frozen at every temperature. Anharmonicity, the long free paths of sound waves, any electrons' heat and a film's interfaces are left out.", "known_error": "It usually reads low, and it failed its check on films. For about 55 bulk oxide glasses at room temperature, it gave a median 0.8 of the measured value, and 0.65 to 1.1 for eight in ten. About a quarter of those were measured as diffusivities, which we multiplied by our own heat capacities. For 19 oxide and nitride films the median was 0.8 too, but that range was 0.5 to 1.6, and it predicted the changes between one laboratory's films no better than assuming none. In–Zn and In–Ga–Zn oxides read 0.45 to 0.75, and no oxide of Hf or Zr could be checked. Other temperatures are nearly unchecked, and the cold values can be much lower still, as Si₃N₄'s was at 100 K.", "numerical_tests": "In tests on three to fourteen oxide cells each, other k-points, a higher cutoff or HSE06 moved the value at 300 K by under 2%. Twice the atoms moved Al₂O₃'s by 2%, and SiO₂'s by −1 ± 8%. VASP's force constants, with our own sum, agreed within 3% in two cells.", "cautions": ["Some of these results are doubtful; see the notes after them."], "at_300_k_w_per_m_k": 0.729, "its_standard_error_over_the_cells": 0.02, "by_cell_at_300_k_w_per_m_k": {"1": 0.726, "2": 0.655, "3": 0.779, "4": 0.74, "5": 0.701, "6": 0.772}, "thermal_diffusivity_at_300_k_mm2_per_s": 0.33, "by_temperature_w_per_m_k": {"100 K": 0.362, "150 K": 0.498, "200 K": 0.598, "250 K": 0.673, "300 K": 0.729, "400 K": 0.805, "500 K": 0.851, "600 K": 0.88}, "notes_on_the_results": {"cautions": ["In cell 5, some interpolated modes away from Γ are imaginary, and are left out."]}}, "minimum_thermal_conductivity": {"method": "Cahill and Pohl's formula, for comparison, with the speeds of sound from Voigt's averages of VASP's r²SCAN+rVV10 elastic constants. For those a learned potential proposed how the ions follow a strain.", "known_error": "For about 75 oxides and nitrides, the value at 300 K was a median 1.0 times the measured one, and 0.7 to 1.6 for eight in ten. Such cells' Young's moduli average about a fifth under the measured ones, so the speeds are probably a tenth low.", "longitudinal_and_transverse_speeds_km_per_s": [4.59, 2.5], "at_300_k_w_per_m_k": 0.87, "at_high_temperature_w_per_m_k": 0.95}, "thermodynamics": {"method": "Our harmonic sums over the same r²SCAN+rVV10 modes of our DFT code, at constant volume.", "known_error": "They weren't checked against measurements. They leave out anharmonicity, expansion, the glass transition and the configurational entropy.", "heat_capacity_j_per_g_k": {"100 K": 0.16, "150 K": 0.242, "200 K": 0.307, "250 K": 0.357, "300 K": 0.396, "400 K": 0.45, "500 K": 0.482, "600 K": 0.503}, "vibrational_entropy_at_300_k_j_per_k_and_mole_of_atoms": 18.4, "zero_point_energy_mev_per_atom": 78.5}, "vibrations": {"method": "Our sums over the same harmonic r²SCAN+rVV10 modes and Allen–Feldman diffusivities of our DFT code, with the cells pooled. A participation ratio is 1 where all atoms share a mode's energy equally.", "known_error": "They weren't checked against measurements. In four cells of various glasses, VASP's wavenumbers agreed within about 5 cm⁻¹ (root mean square). So small a cell describes the lowest band poorly, and overstates a localised mode's participation ratio.", "columns": ["per cent of the modes", "their mean diffusivity in mm²/s", "per cent of the conductivity at 300 K", "their mean participation ratio at Γ", "per cent of the infrared intensity at Γ, by the Born charges of every cell"], "by_wavenumber_per_cm": {"0 to 100": [9.0, 0.546, 20.8, 0.21, 0.7], "100 to 200": [15.8, 0.373, 24.3, 0.37, 4.3], "200 to 300": [15.9, 0.329, 20.0, 0.43, 8.9], "300 to 400": [13.8, 0.287, 13.5, 0.38, 12.0], "400 to 500": [11.6, 0.229, 7.9, 0.31, 12.4], "500 to 600": [9.0, 0.199, 4.4, 0.25, 13.3], "600 to 700": [7.7, 0.223, 3.5, 0.22, 17.3], "700 to 800": [4.6, 0.314, 2.3, 0.2, 11.5], "800 to 900": [4.9, 0.279, 1.7, 0.19, 9.0], "900 to 1000": [4.6, 0.229, 1.0, 0.15, 6.2], "1000 to 1100": [3.0, 0.22, 0.5, 0.09, 4.3], "1100 to 1200": [0.2, 0.046, 0.0, 0.04, 0.3]}}, "dielectric_response": {"method": "Perturbation theory in r²SCAN+rVV10 by our DFT code, on a shifted 2×2×2 mesh, with the ions' part from the harmonic modes at Γ. One soft mode can dominate that part in a cell, so these are medians over every cell.", "known_error": "These weren't themselves checked against measurements. In 356 oxide cells both constants were a median 2% above those of a method in VASP, whose static constant erred by about 25% against measured oxides. That one was 1.6 to 1.8 times too high for five of nine films with much La or Zr, and only 0.4 to 0.6 of the four highest measured constants, those of Nb₂O₅, SrTa₂O₆, LaLuO₃ and a bismuth borate.", "electronic_dielectric_constant": 4.09, "static_dielectric_constant": 17.6, "mean_born_charges_e": {"La": 4.55, "O": -2.35, "Si": 3.96, "Ta": 6.06, "Ti": 4.76}}, "run_times": ["r²SCAN+rVV10 relaxation, perturbation theory with a field and Allen–Feldman sums in our DFT code, 6 runs (96 to 102 atoms): 473 to 680 s each on 16 vCPUs (AMD EPYC)."]}